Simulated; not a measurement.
{"formula": "BaPdP2", "space_group": "Cmcm", "property": "plasma frequency and Fermi velocity", "method": {"name": "r²SCAN", "program": "The DFT code and BoltzTraP2 26.3.1", "known_error": "In our tests on 28 metals, its plasma frequencies missed the measured ones by 13% in the median and were mostly too high, most of all in the magnets Fe and FeSn, at 1.7 and 2.6 times the measured."}, "notes": ["BoltzTraP2 interpolated the bands from 4038 irreducible k-points. The sums over the Fermi surface are at 300 K, without spin–orbit coupling. The plasma frequency is Drude's, unscreened. All electrons are taken to have one mean free path λ, which isn't calculated. Correlations that make electrons heavier are left out."], "values": {"plasma_frequency_eV": 3.91, "rms_fermi_velocity_1e5_m_per_s": 6.26, "resistivity_times_mean_free_path_1e-16_ohm_m2": 21.8, "lowest_plasma_frequency_eV": 2.09, "highest_plasma_frequency_eV": 5.04, "resistivity_times_mean_free_path_along_best_axis_1e-16_ohm_m2": 14.6, "resistivity_times_mean_free_path_along_worst_axis_1e-16_ohm_m2": 61.3}, "structure": {"cell": {"a": 4.63, "b": 16.819, "c": 4.368}, "sites": [["Ba", "4c", 0, 0.104, 0.25], ["Pd", "4c", 0, 0.3109, 0.25], ["P", "4c", 0, 0.4659, 0.25], ["P", "4c", 0, 0.7512, 0.25]], "relaxed_in": "r²SCAN", "starting_structure": "a calculated one from the Alexandria database"}, "ground_state": {"method": "r²SCAN", "program": "dft", "energy_above_hull_meV_per_atom": 118, "magnetic_order": "none"}, "notes_on_the_results": {"notes": ["The plasma frequency is 5.04 eV along c, 4.02 along a and 2.09 along b, with a root mean square of 3.91. On their own k-mesh, these sums have 0.32 states per eV and atom at the Fermi level.", "The resistivity times λ is 14.6 × 10⁻¹⁶ Ω m² along c, 18.9 along a and 61.3 along b, with a harmonic mean of 21.8.", "The remaining notes are on the crystal's structure and ground state.", "The crystal lies 118 meV per atom above another structure of this formula, one from our own calculations in space group Cmcm too but with its atoms arranged differently."]}, "run_times": {"this_property": ["r²SCAN single point with band energies (8 atoms, 280 k-points, bands at 88 k-points): 23 s on 4 vCPUs (Intel Xeon).", "r²SCAN single point with band energies, 10 runs (8 atoms, 280 k-points): from 10 s (bands at 320 k-points) to 24 s (bands at 1,346 k-points) on 16 vCPUs (Intel Xeon), summing to 2.7 min.", "BoltzTraP2, band interpolation and Boltzmann transport, 4 runs (8 atoms, 5 bands): from 3 s (88 irreducible k-points) to 13 s (1,452 irreducible k-points) on 4 vCPUs (AMD EPYC), summing to 25 s.", "BoltzTraP2, band interpolation and Boltzmann transport (8 atoms, 5 bands, 4,038 irreducible k-points): 54 s on 32 vCPUs (Intel Xeon).", "Together these used 75 vCPU-minutes."]}}